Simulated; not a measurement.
{"material": "amorphous Si₇₅Zr₂₅ oxynitride with 56% N", "nominal_atomic_percent": {"N": 34.15, "O": 26.83, "Si": 29.27, "Zr": 9.76}, "how_its_cells_were_made": "The learned potential PET-MAD-S 1.6 cooled 6 melts of about 100 atoms (starting temperature 3700 to 4300 K) at 81 to 96 K/ps, with its pressure corrected to DFT's, to 45% of their starting temperature, and then to 300 K in a few ps. VASP, in r²SCAN+rVV10 without spin, then relaxed each glass's atoms and volume at 0 K. Springs kept the hot anions from pairing. So fast a quench leaves more disorder than a real glass has, and the composition may really crystallise or unmix.", "cell": "Number 4 of 6. One cell's values scatter about the glass's.", "atoms_in_the_cell": {"N": 34, "O": 27, "Si": 29, "Zr": 10}, "structure": {"method": "A learned potential's quench, last relaxed in r²SCAN+rVV10 by our DFT code.", "cubic_cell_side_angstrom": 10.666, "positions_angstrom": {"N": [[5.36, 6.71, 1.64], [7.39, 4.8, 5.13], [3.71, 8.05, 5.89], [6.87, 5.14, 0.1], [10.16, 10.4, 3.64], [9.23, 2.02, 7.61], [0.99, 8.16, 5.4], [4.62, 9.35, 0.47], [7.58, 2.74, 9.75], [3.23, 0.84, 1.8], [6.13, 0.97, 0.98], [2.92, 0.43, 9.69], [0.51, 3.34, 3.12], [5.25, 10.38, 5.81], [1.41, 2.17, 8.25], [10.36, 3.77, 6.23], [4.73, 9.28, 8.28], [2.5, 10.36, 7.0], [4.07, 6.03, 9.98], [8.45, 2.11, 4.7], [0.12, 3.95, 9.39], [8.45, 5.07, 8.28], [6.35, 8.06, 4.16], [1.48, 6.5, 0.78], [7.53, 10.31, 3.82], [2.23, 4.46, 4.81], [1.82, 2.76, 0.51], [3.31, 1.95, 4.23], [4.88, 10.29, 3.16], [4.56, 5.63, 4.86], [4.05, 1.88, 7.22], [0.49, 0.72, 1.03], [8.95, 7.64, 5.24], [2.51, 7.14, 3.42]], "O": [[7.02, 8.85, 1.41], [9.73, 9.84, 6.77], [1.57, 6.21, 8.83], [3.73, 5.35, 7.2], [5.73, 4.36, 8.51], [2.48, 9.91, 4.26], [4.89, 3.81, 0.86], [3.19, 3.75, 9.12], [9.41, 9.35, 1.44], [8.31, 0.17, 9.47], [0.28, 1.48, 5.53], [9.26, 6.5, 0.21], [7.48, 8.7, 7.5], [9.71, 7.26, 7.65], [2.59, 8.37, 9.72], [5.86, 2.52, 5.52], [10.5, 7.41, 2.99], [1.37, 9.07, 1.91], [6.5, 3.37, 3.11], [8.77, 4.08, 1.41], [6.38, 7.83, 9.81], [5.7, 6.95, 7.28], [6.74, 1.15, 7.61], [8.7, 1.45, 2.03], [3.46, 4.84, 2.53], [10.49, 5.63, 4.73], [8.0, 6.39, 2.48]], "Si": [[9.58, 2.21, 5.95], [3.13, 5.63, 3.89], [1.33, 7.44, 2.11], [4.22, 4.91, 8.71], [10.59, 3.0, 7.96], [8.94, 8.45, 6.82], [4.46, 6.56, 6.3], [5.76, 8.08, 0.68], [5.15, 5.43, 0.55], [2.71, 1.06, 8.02], [2.09, 1.01, 0.48], [4.0, 9.54, 6.74], [5.52, 1.23, 6.6], [6.0, 9.74, 4.32], [2.5, 8.26, 4.69], [8.76, 0.76, 3.62], [2.44, 6.78, 10.1], [7.24, 4.34, 9.21], [4.82, 0.05, 1.5], [0.58, 4.16, 4.68], [1.73, 3.31, 9.56], [0.1, 10.09, 2.04], [3.71, 9.52, 9.69], [8.25, 5.61, 1.06], [7.95, 1.52, 8.63], [3.44, 0.41, 3.53], [6.11, 8.22, 8.25], [10.51, 7.26, 4.64], [7.1, 3.24, 4.6]], "Zr": [[7.88, 10.58, 0.68], [0.73, 10.24, 5.76], [2.62, 3.08, 2.56], [10.37, 2.78, 1.34], [6.23, 6.21, 3.61], [3.79, 3.31, 5.7], [6.7, 2.95, 1.1], [10.27, 6.06, 9.25], [8.39, 8.48, 3.17], [8.81, 5.49, 6.33]]}}, "density": {"method": "The volume that VASP's r²SCAN+rVV10 gave after the learned potential's quench.", "known_error": "It was 4% from the measured density (root mean square) in 45 oxide glasses and dense films.", "g_per_cm3": 3.61}, "thermal_conductivity": {"method": "Calculated by the harmonic theory of Allen and Feldman, in r²SCAN+rVV10 without spin, by our plane-wave PAW DFT code. That relaxed the cell's atoms again at its volume, to 0.003 eV/Å, and found its force constants by perturbation theory, at 500 eV and Γ. They were interpolated to 4×4×4 wavevectors, with the long-ranged forces of the Born charges. A mode's diffusivity sums its couplings to the others by the heat flux, and we gave that sum's delta function a Gaussian's standard deviation of 1.6 meV, which is four spacings of the lower half of the modes. The modes have Bose–Einstein statistics, and the structure is frozen at every temperature. Anharmonicity, the long free paths of sound waves, any electrons' heat and a film's interfaces are left out.", "known_error": "It usually reads low, and it failed its check on films. For about 55 bulk oxide glasses at room temperature, it gave a median 0.8 of the measured value, and 0.65 to 1.1 for eight in ten. About a quarter of those were measured as diffusivities, which we multiplied by our own heat capacities. For 19 oxide and nitride films the median was 0.8 too, but that range was 0.5 to 1.6, and it predicted the changes between one laboratory's films no better than assuming none. In–Zn and In–Ga–Zn oxides read 0.45 to 0.75, and no oxide of Hf or Zr could be checked. Other temperatures are nearly unchecked, and the cold values can be much lower still, as Si₃N₄'s was at 100 K.", "at_300_k_w_per_m_k": 0.959, "along_x_y_and_z_at_300_k_w_per_m_k": [0.999, 0.889, 0.989], "by_temperature_w_per_m_k": {"100 K": 0.415, "150 K": 0.614, "200 K": 0.762, "250 K": 0.874, "300 K": 0.959, "400 K": 1.07, "500 K": 1.15, "600 K": 1.19}}, "dielectric_response": {"method": "Perturbation theory in r²SCAN+rVV10 by our DFT code, on a shifted 2×2×2 mesh, with the ions' part from the harmonic modes at Γ. One soft mode can dominate that part in a cell.", "known_error": "These weren't themselves checked against measurements. In 356 oxide cells both constants were a median 2% above those of a method in VASP, whose static constant erred by about 25% against measured oxides. That one was 1.6 to 1.8 times too high for five of nine films with much La or Zr, and only 0.4 to 0.6 of the four highest measured constants, those of Nb₂O₅, SrTa₂O₆, LaLuO₃ and a bismuth borate.", "electronic_dielectric_constant": 4.03, "static_dielectric_constant": 10.2, "mean_born_charges_e": {"N": -2.52, "O": -2.14, "Si": 3.41, "Zr": 4.43}}, "run_times": ["r²SCAN+rVV10 relaxation, perturbation theory with a field and Allen–Feldman sums in our DFT code (100 atoms): 444 s on 16 vCPUs (AMD EPYC)."]}